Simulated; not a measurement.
{"formula": "KCoAu3(CN)6", "space_group": "P312", "property": "effective masses", "method": {"name": "r²SCAN without spin–orbit coupling or phonons, as the bare bands' conductivity masses, averaged over each edge's carriers at 300 K", "program": "The DFT code and BoltzTraP2 26.3.1"}, "notes": ["A carrier's mass is the harmonic mean over directions.", "The distance to the next band is the least at one k-point, among the states within 0.1 eV of the edge.", "A density-of-states mass is that of one band with both spins which would hold as many carriers.", "Spin–orbit coupling on its heavy atoms can change the masses markedly.", "Spin–orbit coupling splits a degenerate valence top, and can make the holes' density-of-states mass lighter.", "The moments are held in their order, which a real crystal may have lost at 300 K. Another order, even of nearly the same energy, can halve or double a heavy mass.", "Coordinates of k are in the reciprocal axes of the conventional cell.", "The remaining notes are on the crystal's structure and ground state.", "r²SCAN can choose the wrong magnetic order, or give one to a crystal that really has none.", "r²SCAN puts the magnetic metals Cr, Fe and Co too low in energy beside many of their compounds, so this crystal's energy above the hull may be too high."], "caution": "Some of these results are doubtful; see the notes after them.", "structure": {"cell": {"a": 6.822, "c": 7.734}, "sites": [["K", "1a", 0, 0, 0], ["Co", "1c", "1/3", "2/3", 0], ["Au", "3k", 0.8288, 0.1712, 0.5], ["C", "6l", 0.3401, 0.0128, 0.7147], ["N", "6l", 0.0855, 0.4203, 0.8388]], "relaxed_in": "r²SCAN", "starting_structure": "a measured one from the Crystallography Open Database"}, "values": {"electron_mass_mₑ": 3.5, "electron_masses_by_direction_mₑ": {"in the ab plane": 6.2, "along c": 1.8}, "electron_density_of_states_mass_mₑ": 3.8, "effective_density_of_conduction_states_at_300_K_per_cm3": 1.9e+20, "conduction_bottom_at": "near k = (0.67, −0.33, 0.11)", "distance_to_the_next_conduction_band_of_its_spin_eV": 0.79, "distance_to_the_conduction_bottom_of_the_other_spin_eV": 0.68, "hole_mass_mₑ": 3.7, "hole_masses_by_direction_mₑ": {"in the ab plane": 6.1, "along c": 2.1}, "hole_density_of_states_mass_mₑ": 3.6, "effective_density_of_valence_states_at_300_K_per_cm3": 1.7e+20, "valence_top_at": "Γ", "distance_to_the_next_valence_band_of_its_spin_eV": 0.0, "distance_to_the_valence_top_of_the_other_spin_eV": 0.14}, "ground_state": {"method": "r²SCAN", "program": "dft", "energy_above_hull_meV_per_atom": 235, "magnetic_order": "ferromagnetic", "kind_of_order_is_decided_in_this_method": false}, "notes_on_the_results": {"notes": ["Two bands of one spin meet at the valence top, to within 5 meV.", "HSE06 puts the conduction bottom at Γ, so the electrons' masses may differ from these.", "HSE06 puts the valence top in the other spin, so the holes' masses may differ from these.", "The gap of these bands, 1.39 eV, is well under HSE06's, 2.86, but HSE06 can overstate the gaps of such compounds, so either may be the nearer.", "The remaining notes are on the crystal's structure and ground state.", "The magnetic order is undecided, since the lowest states are too close to rank with confidence.", "Without a U, the gap in r²SCAN of a compound with moments on an open d shell can be several times too narrow."], "on_the_method": {"known_error": "We have no test on magnets or on bands as narrow as its electrons' and holes', whose masses depend strongly on the functional, and whose real carriers often hop as small polarons."}}, "run_times": {"this_property": ["r²SCAN single point with band energies, 5 runs (17 atoms, 150 k-points, spin-polarised): from 22 s (bands at 33 k-points) to 68 s (bands at 320 k-points) on 16 vCPUs (AMD EPYC), summing to 4.1 min.", "BoltzTraP2, band interpolation and Boltzmann transport (17 atoms, 7 bands, 310 irreducible k-points): 4 s on 4 vCPUs (AMD EPYC).", "Together these used 66 vCPU-minutes."]}}